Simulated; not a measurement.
{"formula": "Pa(SO4)2I", "space_group": "P-3m1", "property": "relaxed structure and formation energy", "method": {"name": "r²SCAN", "program": "dft", "known_error": "On compounds of Pa to Cm in our tests, with or without rVV10, it missed over 50 measured formation enthalpies by 0.07 to 0.08 eV per atom and 147 volumes by 2.2% on average. Its competing phases and elements may have used any of our builds. Put on one zero, their energies agreed within 0.13 meV per atom in nine of ten, but about one magnetic run in fifty ended in another state."}, "notes": ["A learned potential took the relaxation's first steps, and DFT finished it. No distortion of lower symmetry was looked for, except any that an order of spins or orbitals brings, so the crystal may be unstable against one.", "The values with spin–orbit coupling rest on a further run, with no atom moved. All the others leave it out. With Pa to Cm we haven't tested the coupling's effect on the formation energy against measurement, and it can differ much between functionals and between programs.", "The hull is built from a list of measured and predicted phases of these elements, in the same method. Most of those were relaxed by a learned potential and then loosely by DFT, which in a few left the potential's cell as it was.", "In our tests the cohesive energies of Th to Cm missed by up to 1 eV per atom.", "A label such as O1 counts that element's sites, in the structure's order.", "Our list of phases has no other structure of this formula, so none was compared.", "Few compounds of Pa have been made, so a missing competing phase is likelier than usual.", "Protactinium has no stable isotope, so this crystal is radioactive.", "Where empty 5f levels set the gap, that in r²SCAN can be far narrower than a hybrid functional's, and we haven't tested it against measurement.", "With spin–orbit coupling a gap in r²SCAN is usually too narrow, so it needn't be nearer the real one than the gap without."], "values": {"formation_energy_eV_per_atom": -1.83, "energy_above_hull_meV_per_atom": 54, "cohesive_energy_eV_per_atom": 4.85, "band_gap_eV": 1.04, "gap_is_direct": false, "least_direct_gap_eV": 1.09, "density_g_per_cm3": 4.53, "volume_Å3_per_atom": 16.79, "magnetic_order": "none", "formation_energy_with_spin_orbit_eV_per_atom": -1.839, "band_gap_with_spin_orbit_eV": 0.73, "least_direct_gap_with_spin_orbit_eV": 0.73, "dimensions_of_bonding": 3, "is_polar": false, "nearest_neighbours_Å": {"S–O": 1.42, "Pa–O": 2.25, "Pa–I": 3.18}, "neighbours": {"Pa": "6 O at 2.25 Å and 2 I at 3.18 Å [PaO₆I₂ cube]", "S": "4 O (1 at 1.42 and 3 at 1.50 Å)", "I": "2 Pa at 3.18 Å (180° apart)", "O1": "1 S at 1.42 Å", "O2": "1 S at 1.50 Å and 1 Pa at 2.25 Å"}, "lowest_mixture_of_other_formulas": [{"formula": "Pa2O2(SO4)3", "space_group": "Pna2_1", "share_of_atoms": 0.792, "formation_energy_eV_per_atom": -2.216, "structure_is_by_analogy": true}, {"formula": "SO2", "space_group": "Aea2", "share_of_atoms": 0.125, "formation_energy_eV_per_atom": -1.039, "structure_is_from": "the Materials Project"}, {"formula": "I2", "share_of_atoms": 0.083}], "energy_above_that_mixture_meV_per_atom": 54}, "structure": {"cell": {"a": 6.046, "c": 6.362}, "sites": [["Pa", "1a", 0, 0, 0], ["S", "2d", "1/3", "2/3", 0.2146], ["I", "1b", 0, 0, 0.5], ["O", "2d", "1/3", "2/3", 0.4374], ["O", "6i", 0.202, 0.798, 0.1223]], "relaxed_in": "r²SCAN", "before_relaxation": {"source": "a calculated one from the Alexandria database", "space_group": "P-3m1", "cell": {"a": 6.079, "c": 6.419}, "sites": [["Pa", "1a", 0, 0, 0], ["S", "2d", "1/3", "2/3", 0.2151], ["I", "1b", 0, 0, 0.5], ["O", "2d", "1/3", "2/3", 0.4374], ["O", "6i", 0.2017, 0.7983, 0.1232]]}}, "notes_on_the_results": {"notes": ["Through its 2 I and 6 O, Pa shares corners with 2 Pa and 6 S. Through its 4 O, S shares corners with 3 Pa.", "The formation energy is relative to tetragonal Pa, orthorhombic S₈, solid I₂ and O₂ molecules.", "No moments survive from a start with parallel spins.", "The band gap is indirect, from L to A. The least direct gap lies at L."]}, "run_times": {"relaxation_and_ground_state": ["The learned potential PET-MAD, first guess at the structure, which DFT may not use (12 atoms): 20 s on 4 vCPUs (AMD EPYC).", "r²SCAN single point, 3 runs (12 atoms): from 6 s (36 k-points) to 18 s (180 k-points) on 4 vCPUs (Intel Xeon), summing to 37 s.", "r²SCAN relaxation (12 atoms, 5×5×5 k-mesh, 7 steps): 30 s on 4 vCPUs (Intel Xeon).", "r²SCAN single point with band energies, 3 runs (12 atoms, 4×4×4 k-mesh): from 8 s (bands at 12 k-points) to 19 s (bands at 59 k-points) on 4 vCPUs (Intel Xeon), summing to 42 s.", "r²SCAN+SOC single point with band energies, 2 runs (12 atoms, 36 k-points): 4 s (bands at 9 k-points) and 9 s (with a search for the band edges over many further k-points) on 16 vCPUs.", "Together these used 12 vCPU-minutes."]}}